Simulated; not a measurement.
{"formula": "Tl2CuCl3F", "space_group": "Cmmm", "property": "band gap", "method": {"name": "HSE06, without phonons or spin–orbit coupling, but for the values that name the coupling", "program": "dft", "known_error": "In our tests on 44 magnetic insulators of 3d metals, HSE06 missed the measured gap, mostly an edge of absorption, by 0.7 eV on average, and was usually too wide."}, "notes": ["Whether the gap is direct is judged in the zone of the magnetic cell, which is twice as large as the crystal's primitive cell and folds its bands.", "Excitations within a partly filled d shell can absorb light far below this gap.", "That is with the moments along c, and is only an estimate, since a magnet's band edges may be other states in the two methods.", "The remaining notes are on the crystal's structure and ground state.", "r²SCAN binds monovalent Cu in halides too weakly against divalent Cu and the metal, by 0.3 to 0.5 eV for each Cu atom in our tests against measurement. So it makes the real CuCl, CuBr and CuI unstable, and halides with less Cu too stable.", "r²SCAN can choose the wrong magnetic order, or give one to a crystal that really has none."], "caution": "The crystal's structure or ground state is in some doubt; see the notes after the results.", "values": {"band_gap_eV": 2.5, "gap_type": "indirect", "least_direct_gap_eV": 2.7, "band_gap_with_spin_orbit_eV": 2.5, "sizes_of_the_largest_moments_within_atomic_spheres_μB": {"Cu": 0.75}}, "structure": {"cell": {"a": 5.46, "b": 15.225, "c": 3.88}, "sites": [["Tl", "4i", 0, 0.1544, 0], ["Cu", "2c", 0.5, 0, 0.5], ["Cl", "2d", 0, 0, 0.5], ["Cl", "4j", 0, 0.3482, 0.5], ["F", "2b", 0.5, 0, 0]], "relaxed_in": "r²SCAN", "starting_structure": "a calculated one from the Alexandria database"}, "ground_state": {"method": "r²SCAN", "program": "dft", "energy_above_hull_meV_per_atom": 7, "band_gap_eV": 0.69, "band_gap_with_spin_orbit_eV": 0.69, "magnetic_order": "antiferromagnetic"}, "notes_on_the_results": {"notes": ["Spin–orbit coupling doesn't change the gap in r²SCAN on this structure, and so is taken not to change HSE06's.", "The remaining notes are on the crystal's structure and ground state.", "The crystal's relaxation began in space group Immm with 7 atoms in the primitive cell, and didn't keep that symmetry.", "The pattern of the opposed spins is in doubt, since the order that was lowest in rougher runs seems to lack a change of structure by which the ground state gained."]}, "run_times": {"this_property": ["HSE06 single point with band energies (14 atoms, 36 k-points, bands at 6 k-points, spin-polarised): 75 s on 16 vCPUs (Intel Xeon)."]}}